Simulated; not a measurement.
{"title": "Diffusion of Li through ε-TaN, by Ta vacancies", "series": ["Guests in ε-TaN, on the Ta site", "Li in conducting nitrides, on a metal's site"], "method": "Plane-wave PAW DFT in our DFT code, in a neutral periodic cell of the ideal crystal, of fixed size, at 0 K, with no zero-point energy or spin–orbit coupling. The learned potential PET-OMat-S 1.0 proposed starting structures, and gives none of the values. r²SCAN relaxed them with quicker settings: a 2×2×2 k-mesh, a smearing of 0.2 eV, coarser grids, larger cores for a host's late metals, and plane waves that fade out around 390 eV. r²SCAN's energies are single points at those structures, on a 5×4×4 mesh (interpolated from a coarser one) with that cutoff at 510 eV and a search for lower electronic and magnetic states, and are extrapolated from a smearing of 0.1 eV to none. PBEsol, RPBE and optB86b-vdW gave single points on the coarse mesh, with spin only where r²SCAN has moments and with those structures stretched to each one's own lattice, and take r²SCAN's correction for the mesh. Tantalum has 13 valence electrons.", "search": "The potential found 31 forms and tried 128 paths between them. r²SCAN then made 23 relaxations, screened the saddles that could matter by single points, and made 14 climbing-image elastic bands, from bent starts. No saddle's vibrations were calculated. The search allows one vacancy, within 6.1 Å of the guest, and at most one host atom on a wrong site, so it leaves out clusters of vacancies. This is diffusion through the perfect lattice, while in a real film grain boundaries are often much faster.", "definitions": "The migration barrier is the highest saddle of the lowest path found on which the guest can travel without end, over the defect's lowest form. The pair has to travel as a whole, so the vacancy must also get round the guest, or leave it and come back. A binding energy is positive where the two attract. The activation energies are the highest saddle over the lone guest on its site, with and without the cost of making the vacancy, and hold at low temperature while few guests are paired. But where a vacancy costs less than the binding energy, most guests on these sites are paired in equilibrium, so the one with equilibrium vacancies counts from the pair, and equals the migration barrier. Clusters aren't allowed for. A guest that prefers another sort of site has to pay that difference too. A removed host atom goes to a reservoir at either of two limits. Each is where the host meets that pure element (body-centred cubic Ta; N₂ gas) or, if that comes first, where the other element's vacancies cost nothing. Each method has its own limits, which are named as in r²SCAN. These are outer bounds, which ignore antisites, the host's other compounds and any that the guest would form. A relaxation volume is by how much the defect would swell the crystal at a fixed shape (which the bulk modulus also assumes), and directions are on the conventional cell's three axes.", "known_errors": "Against measurements, the main method's activation energies with equilibrium vacancies, taken at a pure element's chemical potential or midway between the two and not at these records' narrower limits, were 51% off on average (2.25 eV, and at worst 101% too high, for Mo in MoSi₂) for 10 cases in TiC, ZrC, NbC, NiAl, MoSi₂, TiSi₂, CoSi₂ and TiN, and 9 were too high. That misses our mark for the values. The other functionals erred alike. The cell's size and the search's limits explain a part. The rest, which wasn't tested, is probably that real samples are off stoichiometry, and diffuse by clusters of defects or along boundaries. So diffusion in a real film may be many decades faster. The barrier wasn't checked apart from the other terms. In tests, a final mesh 1.6 times as dense moved 9 barriers by 0.01 eV on average (0.4% of their size, and 0.03 eV at most), and 21 vacancies' formation energies by 0.03 eV on average (1.4% of their size, and 0.13 eV at most). Cells of twice the size moved 14 barriers by 0.09 eV on average (3.0% of their size, and 0.39 eV at most), and 12 vacancies' formation energies by 0.07 eV on average (2.3% of their size, and 0.29 eV at most). VASP in our DFT code's place moved 7 barriers by 0.01 eV on average (0.3% of their size, and 0.02 eV at most), and 4 vacancies' formation energies by 0.01 eV on average (0.3% of their size, and 0.02 eV at most). The search can miss a lower path or form. Of 53 routes that a test searched again, twice as hard and with other potentials, 4 ended with a saddle or a resting form over 0.1 eV lower, and 2 with one that much higher, by up to 23% of the barrier. Binding energies are less sure in proportion. The denser mesh moved 7 of them by 0.03 eV on average (9% of their size, and 0.06 eV at most), and the larger cells moved 10 by 0.04 eV (10%, and 0.14 eV at most).", "doubts": ["Some of these results are doubtful; see the notes after them."], "host": {"name": "ε-TaN", "structure": "the hexagonal ε phase", "space_group": "P-62m (189)", "r²SCAN lattice constants, Å": [5.201, 5.201, 2.909], "r²SCAN bulk modulus, GPa": 324, "supercell": "270 sites, at least 14.55 Å from their images", "formation energy, eV per atom": {"r²SCAN": -1.35, "PBEsol": -1.34, "RPBE": -0.98, "optB86b-vdW": -1.34}, "r²SCAN mean Bader charges, e": {"Ta": 1.72, "N": -1.72}, "r²SCAN chemical potentials, in eV from the pure elements'": {"Ta-rich": {"Ta": 0.0, "N": -2.7}, "N-rich": {"Ta": -2.7, "N": 0.0}}}, "values": {"migration barrier, eV": {"r²SCAN": 4.07, "PBEsol": 4.17, "RPBE": 3.84, "optB86b-vdW": 4.06}, "vacancy's formation energy, eV": {"against pure Ta": {"r²SCAN": 2.78, "PBEsol": 2.95, "RPBE": 2.15, "optB86b-vdW": 2.82}, "Ta-rich": {"r²SCAN": 2.78, "PBEsol": 2.95, "RPBE": 2.15, "optB86b-vdW": 2.82}, "N-rich": {"r²SCAN": 0.08, "PBEsol": 0.26, "RPBE": 0.19, "optB86b-vdW": 0.14}}, "activation energy with equilibrium vacancies, eV": {"Ta-rich": {"r²SCAN": 7.42, "PBEsol": 7.64, "RPBE": 6.47, "optB86b-vdW": 7.39}, "N-rich": {"r²SCAN": 4.72, "PBEsol": 4.95, "RPBE": 4.51, "optB86b-vdW": 4.71}}, "binding energy of the lowest pair, eV": {"r²SCAN": -0.57, "PBEsol": -0.52, "RPBE": -0.48, "optB86b-vdW": -0.51}, "activation energy at a fixed concentration of vacancies, eV": {"r²SCAN": 4.64, "PBEsol": 4.7, "RPBE": 4.32, "optB86b-vdW": 4.57}, "the path's highest hop that moves the guest": {"in which": "the guest moves 2.52 Å", "its top over the lowest pair, eV": {"r²SCAN": 1.27, "PBEsol": 1.31, "RPBE": 1.14, "optB86b-vdW": 1.28}}, "directions": "That barrier is for travel within the (0 0 1) plane or any equivalent. A vacancy that goes further than 6.1 Å from the guest wasn't tried, and might open more directions at that barrier.", "migration barrier in all three dimensions (an upper bound), eV": {"r²SCAN": 4.55, "PBEsol": 4.57, "RPBE": 4.37, "optB86b-vdW": 4.52}, "agreement": "r²SCAN, PBEsol, RPBE and optB86b-vdW put the migration barrier from 3.84 to 4.17 eV, a spread of 8% of r²SCAN's value."}, "rates": {"about": "Each is log₁₀ of a rate in s⁻¹, as ν exp(−E/kT) with that functional's energy. ν is 3.9 THz, the frequency in a sine-shaped well of the limiting hop's r²SCAN height, length and mass. That leaves out the entropy and the number of equivalent hops, which can add two or more decades, and an error of 0.1 eV is 0.75 decades at 400 °C.", "one pair's passages over the highest saddle": {"100 °C": {"r²SCAN": -42.4, "PBEsol": -43.8, "RPBE": -39.3, "optB86b-vdW": -42.2}, "400 °C": {"r²SCAN": -17.9, "PBEsol": -18.7, "RPBE": -16.2, "optB86b-vdW": -17.8}, "800 °C": {"r²SCAN": -6.5, "PBEsol": -7.0, "RPBE": -5.4, "optB86b-vdW": -6.5}}}, "the lowest form, in r²SCAN": {"form": "The guest is on a site of Ta, 0.01 Å from its centre. Empty site: Ta (5.9 Å from the guest).", "guest's nearest atoms' distances, Å": {"N": [2.2, 2.2, 2.2, 2.21, 2.21, 2.23], "Ta": [2.84, 2.85]}, "guest's Bader charge, e": 0.89, "guest's Bader volume, Å³": 2.9, "guest's moment, μB": 0.0, "relaxation volume, Å³": -5.7, "atoms around the guest (x y z from it, Å)": "N 1.60 0.28 -1.48; N -1.04 1.23 1.49; N -0.55 -1.54 -1.48; N 1.61 0.28 1.49; N -0.55 -1.54 1.49; N -1.06 1.26 -1.50; Ta 0.00 0.00 -2.84; Ta 0.00 -0.01 2.85; Ta -2.56 1.47 0.00; Ta 2.56 1.46 0.00; Ta -0.01 -2.96 0.00; Ta -0.01 2.97 1.46; Ta -2.57 -1.51 -1.44; Ta 2.59 -1.49 -1.44; Ta -2.57 -1.51 1.45; Ta 2.59 -1.49 1.45; Ta -0.02 3.00 -1.44"}, "the highest saddle, in r²SCAN": {"on a hop in which": "an atom of Ta moves 2.7 Å", "that atom's nearest atoms' distances, Å": {"N": [1.9, 1.9, 1.9]}, "guest's nearest atoms' distances, Å": {"N": [2.19, 2.2, 2.21, 2.21, 2.21, 2.21], "Ta": [2.84, 2.85]}, "guest's Bader charge, e": 0.89, "guest's Bader volume, Å³": 2.9, "guest's moment, μB": 0.0, "relaxation volume, Å³": 3.6, "atoms around the guest (x y z from it, Å)": "N -1.04 1.23 1.49; N -1.07 1.20 -1.49; N -0.54 -1.54 1.48; N 1.61 0.28 -1.48; N 1.62 0.28 1.48; N -0.54 -1.55 -1.49; Ta 0.01 -0.01 2.84; Ta 0.01 -0.02 -2.85; Ta -2.56 1.47 0.02; Ta -0.01 -2.96 0.00; Ta 2.58 1.45 0.00; Ta 0.08 2.88 -1.45; Ta 0.00 2.98 1.46; Ta -2.56 -1.53 1.45; Ta -2.57 -1.53 -1.46; Ta 2.60 -1.49 -1.45; Ta 2.60 -1.49 1.45"}, "path": {"about": "Energies here are r²SCAN's with the quicker settings, over form A, which is the lowest with the final ones. These hops can be repeated without end, and each round advances the guest by 2.6 Å along [0 1 0] on average.", "forms": {"A": {"energy, eV": 0.0, "form": "The guest is on a site of Ta, 0.01 Å from its centre. Empty site: Ta (5.9 Å from the guest)."}, "B": {"energy, eV": 0.16, "form": "The guest is on a site of Ta, 0.05 Å from its centre. Empty site: Ta (5.2 Å from the guest)."}, "C": {"energy, eV": 0.74, "form": "The guest is on a site of Ta, 0.27 Å from its centre. Empty site: Ta (2.8 Å from the guest)."}, "D": {"energy, eV": 0.03, "form": "The guest is on a site of Ta, 0.01 Å from its centre. Empty site: Ta (6.0 Å from the guest)."}, "E": {"energy, eV": 0.15, "form": "The guest is on a site of Ta, 0.02 Å from its centre. Empty site: Ta (5.2 Å from the guest)."}, "F": {"energy, eV": 0.01, "form": "The guest is on a site of Ta, 0.01 Å from its centre. Empty site: Ta (6.0 Å from the guest)."}, "G": {"energy, eV": 0.68, "form": "The guest is on a site of Ta, 0.02 Å from its centre. Empty site: Ta (4.2 Å from the guest)."}}, "hops": [{"from": "A", "to": "B", "in which": "an atom of Ta moves 2.7 Å", "top, eV": 4.07}, {"from": "B", "to": "C", "in which": "an atom of Ta moves 2.88 Å", "top, eV": 3.9}, {"from": "C", "to": "C", "in which": "the guest moves 2.52 Å", "top, eV": 1.27}, {"from": "C", "to": "B", "in which": "an atom of Ta moves 2.88 Å", "top, eV": 3.9}, {"from": "B", "to": "D", "in which": "an atom of Ta moves 2.83 Å", "top, eV": 3.55}, {"from": "D", "to": "E", "in which": "an atom of Ta moves 2.86 Å", "top, eV": 3.48}, {"from": "E", "to": "F", "in which": "an atom of Ta moves 2.69 Å", "top, eV": 4.01}, {"from": "F", "to": "G", "in which": "an atom of Ta moves 2.85 Å", "top, eV": 4.02}, {"from": "G", "to": "A", "in which": "an atom of Ta moves 2.86 Å", "top, eV": 3.64}]}, "notes_on_the_results": {"doubts": ["The final run for another saddle fell 0.07 eV into another electronic or magnetic state, and the atoms weren't relaxed again."]}, "run_times": ["r²SCAN relaxation of the perfect supercell, in our DFT code (270 atoms): 568 s on 16 vCPUs (AMD EPYC).", "r²SCAN single points at the full cutoff, on the fine mesh with a search for lower electronic states, and on the coarse mesh, in our DFT code, 2 runs (269 to 270 atoms): 63 to 91 s each on one H200.", "single points in PBEsol, RPBE, optB86b-vdW, in our DFT code, 3 runs (269 to 270 atoms): 982 to 1,600 s each on 8 vCPUs (AMD EPYC, Intel Xeon).", "relaxations of a reference crystal or molecule in each functional, in our DFT code, 8 runs (1 to 6 atoms): 4 to 84 s each on 8 vCPUs (AMD EPYC, Intel Xeon).", "a search for forms and paths with the learned potential PET-OMat-S 1.0, which only proposes structures (269 atoms): 3,468 s on 8 vCPUs (Intel Xeon).", "a stretch of the search for the lowest path, which is many r²SCAN relaxations and elastic bands, in our DFT code, 8 runs (269 atoms): 2,730 to 7,931 s each on 16 vCPUs (AMD EPYC, AMD EPYC 9755, Intel Xeon).", "a stretch of the search for the lowest path, which is many r²SCAN relaxations and elastic bands, in our DFT code (269 atoms): 841 s on one H100.", "r²SCAN single points at the full cutoff, on the fine mesh with a search for lower electronic states, and on the coarse mesh, in our DFT code, 11 runs (269 to 270 atoms): 84 to 140 s each on one H100.", "single points in PBEsol, RPBE, optB86b-vdW, in our DFT code (269 atoms): 350 s on one H100.", "a search for single sites' forms with the learned potential PET-OMat-S 1.0, which only proposes structures, 2 runs (269 to 270 atoms): 351 to 2,452 s each on 4 vCPUs (AMD EPYC, Intel Xeon).", "r²SCAN relaxations of one site, in our DFT code, 2 runs (269 to 270 atoms): 1,238 to 1,953 s each on 8 vCPUs (AMD EPYC)."]}